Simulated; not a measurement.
{"formula": "CaLa4Ru", "space_group": "P2_1/m", "property": "magnetic moments under pressure", "method": {"name": "r²SCAN, from cells of slightly less and more volume with the shape and atoms relaxed, at 0 K", "program": "our DFT code", "known_error": "In our tests of r²SCAN on three strongly magnetic metals, the net moment's fall with pressure was within 12% of the measured one in two of them, but three times too small in YFe₂, and in 29 crystals whose d ln m/d ln V was 1 or more, another meta-GGA found no magnetic order in half, and typically differed by a factor of two in the rest."}, "caution": "Some of these results are doubtful; see the notes after them.", "values": {"log_moment_slope_with_log_volume": null, "hydrostatic_bulk_modulus_GPa": 19.0}, "structure": {"cell": {"a": 6.311, "b": 7.347, "c": 9.479, "beta": 102.75}, "sites": [["Ca", "2e", 0.2014, 0.25, 0.4411], ["La", "2e", 0.1142, 0.25, 0.0522], ["La", "2e", 0.7795, 0.25, 0.684], ["La", "4f", 0.3596, 0.5123, 0.8015], ["Ru", "2e", 0.6753, 0.25, 0.9505]], "relaxed_in": "r²SCAN", "starting_structure": "a calculated one from the Alexandria database"}, "ground_state": {"method": "r²SCAN", "program": "our DFT code", "energy_above_hull_meV_per_atom": 103, "magnetic_order": "ferromagnetic"}, "repeats": [{"of": "a calculation under pressure", "report": ["Where the record gives no value, any figure that this repeat has for it isn't a value either.", "This is VASP's calculation of the response to pressure, in r²SCAN, after the crystal was relaxed again.", "Under pressure: with 2% less and more volume (steps of 0.02 in ln V), and the shape and atoms relaxed, in the same magnetic order, the pressure changes by +0.39 and −0.38 GPa, which is a bulk modulus of 19.1 GPa.", "The integral of the spin density's size, which is 0.28 μB per atom, changes by −3.50% when squeezed and by +5.61% when stretched, but some spins turn over, so no slope is given.", "To allow for noise, this repeat takes a kink 1.5 times as large as a first run would. It may leave a strained cell's shape less fully relaxed."], "run_times": {"this_calculation": ["The learned potential PET-OMat, finite-difference Hessian to precondition DFT's relaxation, 4 runs (12 atoms): 11 to 12 s each on 4 vCPUs (AMD EPYC), summing to 45 s."]}}], "notes_on_the_results": {"notes": ["With 2% less and more volume (steps of 0.02 in ln V), and the shape and atoms relaxed, in the same magnetic order, the pressure changes by +0.40 and −0.36 GPa, which is a bulk modulus of 19.0 GPa. Each 1% of volume changes a by 0.26%, b by 0.13% and c by 0.56%, and the angles too.", "The integral of the spin density's size, which is 0.29 μB per atom, changes by −5.74% when squeezed and by +3.38% when stretched. Those make no single slope, as where the spin state changes. The squeezed side alone gives a d ln m/d ln V of 2.87 and the stretched side 1.69, and neither counts as a result.", "Its elastic constants didn't settle whether the structure is mechanically stable, and these results are for it with its symmetry kept.", "The remaining notes are on the crystal's structure and ground state.", "DFT often gives a metal weak moments that the real one lacks, so this one's may not be real."]}, "run_times": {"this_property": ["Our DFT code, r²SCAN relaxation in a fixed cell, 7 runs (12 atoms, 216 k-points, spin-polarised): from 3.0 min to 21 min (both of those: 5 steps) on 16 vCPUs, summing to 58 min."]}}